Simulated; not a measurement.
{"formula": "K(HF)2(AsF6)", "space_group": "C2/m", "property": "refractive index and optical absorption", "method": {"name": "r²SCAN by independent particles, moved to HSE06's gap, without excitons, local fields, phonons or spin–orbit coupling", "program": "dft", "known_error": "In our tests on 54 crystals with direct gaps over 1.2 eV, it missed the refractive index measured below the gap by 3% on average, while Abbe numbers were about a quarter too high, and absorption near the edge was often only half the measured."}, "notes": ["The onsets rest on HSE06's gap, which is too narrow in such halides, and leave out excitons, which lower a real edge and so take back part of that error. In our tests on five, that gap lay from 1.5 eV under the measured edge of absorption to 0.3 above it.", "The remaining notes are on the crystal's structure and ground state.", "The gap of a halide in r²SCAN is typically 25 to 35% too narrow, by our tests."], "values": {"refractive_index_at_long_wavelengths": 1.35, "electronic_permittivity": 1.82, "refractive_index_at_589_nm": 1.35, "refractive_index_at_589_nm_by_polarisation": {"along b": 1.34, "at 4° from a": 1.35, "nearly perpendicular to the ab plane": 1.38}, "birefringence_at_long_wavelengths": 0.034, "birefringence_at_589_nm": 0.035, "abbe_number": 110, "onset_of_direct_absorption_at_1_per_μm_eV": 8.73, "onset_above_band_gap_eV": 0.43, "onset_of_direct_absorption_at_10_per_μm_eV": 9.05, "direct_absorption_at_589_nm_per_μm": 0, "efficiency_of_an_ideal_solar_cell_0.5_μm_thick_by_direct_absorption_percent": 0.0}, "structure": {"cell": {"a": 8.452, "b": 5.325, "c": 7.423, "beta": 100.46}, "sites": [["K", "2a", 0, 0, 0], ["As", "2c", 0, 0, 0.5], ["H", "4i", 0.2975, 0, 0.7681], ["F", "4i", 0.2103, 0, 0.5473], ["F", "4i", 0.315, 0, 0.8978], ["F", "8j", 0.0012, 0.2278, 0.333]], "relaxed_in": "r²SCAN", "starting_structure": "a calculated one from the Alexandria database"}, "ground_state": {"method": "r²SCAN", "program": "dft", "energy_above_hull_meV_per_atom": 31, "magnetic_order": "none"}, "notes_on_the_results": {"notes": ["Every transition is moved up by 1.59 eV, which makes the least direct gap 8.35 eV, as in HSE06. The band gap in HSE06 is 8.30 eV, and without phonons nothing is absorbed between the two.", "The transition across r²SCAN's least direct gap, at Γ, is forbidden or nearly so: its Kane energy 2|p|²/m is under 0.01 eV. The first transition at that point whose mean Kane energy is 1 eV or more lies 0.37 eV higher.", "Direct absorption that is under 1 per μm, but can still matter in a thick piece, begins at the least direct gap of 8.35 eV.", "Some polarisation reaches 1 per μm at 8.67 eV, and at 9.09 eV all of them do, a spread of 0.41 eV. The first polarisation lies along b and the last along c, 90° apart.", "Up to 15 eV, the mean ε₂, smoothed by 0.1 eV, has peaks of 0.97 at 9.8 eV, 2.2 at 13.5 eV and 1.2 at 14.2 eV.", "The remaining notes are on the crystal's structure and ground state.", "The crystal's relaxation began in space group P-1 with 12 atoms in the primitive cell, and ended within 0.03 Å of the higher symmetry of space group C2/m."]}, "run_times": {"this_property": ["HSE06 single point (12 atoms, 32 k-points): 10 s on 16 vCPUs (Intel Xeon).", "r²SCAN single point with independent-particle optics (12 atoms, 108 k-points, 82 bands, k·p interpolation between the k-points): 93 s on 4 vCPUs (Intel Xeon).", "r²SCAN single point with independent-particle optics (12 atoms, 108 k-points, 1 k-point for the optics, 27 empty bands): 23 s on 4 vCPUs (Intel Xeon).", "Together these used 10 vCPU-minutes."]}}